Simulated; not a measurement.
{"formula": "VPd6Bi", "space_group": "P4/mmm", "property": "magnetic ground state among collinear orders", "method": {"name": "r²SCAN", "program": "dft", "known_error": "On metals of V to Ni other than oxides and halides in our tests, it told rightly whether a magnet has a net moment or is an antiferromagnet in 82 of 96, made strong magnets' net moments 14% too large on average, and gave moments to 13 of 22 that have no magnetic order. Its competing phases and elements may have used any of our builds. Put on one zero, their energies agreed within 0.13 meV per atom in nine of ten, but about one magnetic run in fifty ended in another state."}, "notes": ["The moments are spins alone, and a site's is that within a sphere whose radius is about 0.4 of its atom's shortest bond.", "The values with spin–orbit coupling rest on a further run, with no atom moved and the spins started along c. All the others leave it out.", "Plain r²SCAN's moments in the antiferromagnetic metals that we tested were about right where the measured ones are large, but 1 to 2 μB too high where those are about 2 μB or less. Plain r²SCAN also gives moments, small or large, to many metals that have no magnetic order."], "caution": "Some of these results are doubtful; see the notes after them.", "values": {"magnetic_order": "antiferromagnetic", "kind_of_order_is_decided_in_this_method": true, "net_moment_μB_per_formula_unit": 0.0, "site_moments_μB": {"V": [1.9, -1.9]}, "with_spin_orbit": {"sizes_of_spin_moments_μB": {"V": 1.87}}, "without_it_on_the_same_k_points": {"sizes_of_spin_moments_μB": {"V": 1.89}}, "list_of_orders": [{"order": "the ground state's order (spins opposed in all of the V–V pairs at 3.99 Å and none at 8.00 Å)", "energy_meV_per_magnetic_atom": -33}, {"order": "spins opposed in all of the V–V pairs at 3.99 Å and all at 8.00 Å", "energy_meV_per_magnetic_atom": -3.6}, {"order": "parallel spins", "energy_meV_per_magnetic_atom": 0}, {"order": "spins opposed in half of the V–V pairs at 3.99 Å and none at 8.00 Å", "energy_meV_per_magnetic_atom": 12.5}]}, "structure": {"cell": {"a": 3.994, "c": 7.984}, "sites": [["V", "1a", 0, 0, 0], ["Pd", "1c", 0.5, 0.5, 0], ["Pd", "1d", 0.5, 0.5, 0.5], ["Pd", "4i", 0, 0.5, 0.2326], ["Bi", "1b", 0, 0, 0.5]], "relaxed_in": "r²SCAN", "starting_structure": "a calculated one from the Alexandria database"}, "ground_state": {"method": "r²SCAN", "program": "dft", "energy_above_hull_meV_per_atom": 9}, "notes_on_the_results": {"notes": ["By their coarse meshes of k-points, the list's energies can be several meV off.", "Spins are opposed in all of the V–V pairs at 3.99 Å and in none at 5.65 Å. The spins form alternating (110) layers, 2.8 Å apart.", "This is the lowest state found from seven collinear starts. The list's distances and energies, per V, are from rougher runs with fewer k-points, on the structure relaxed from parallel spins. With the two compared states relaxed and with the full k-points, this state lies 35 meV per V below parallel spins. The list leaves out further states, from +13.8 up."]}}